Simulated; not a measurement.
{"formula": "CaBi2O3(TeO3)", "space_group": "R3", "property": "band gap", "method": {"name": "HSE06, without phonons or spin–orbit coupling, but for the values that name the coupling", "program": "dft", "known_error": "In our tests on 56 compounds of Tl, Pb or Bi, HSE06 without spin–orbit coupling missed the measured gap by 0.5 eV on average, and was usually too wide."}, "notes": ["HSE06's band edges were sought on its k-mesh, at points where the ground state's bands lie at or near their edges, and where its own levels pointed to a narrower gap. So a place that symmetry doesn't fix is usually taken from those bands, and is only rough.", "The change that spin–orbit coupling makes to the gap is from HSE06 made self-consistent with it.", "In our tests on 16 gaps under 4 eV, HSE06 with the coupling was 0.2 eV narrower than measured on average, and it can be 1 eV narrower in an ionic crystal.", "Coordinates of k are in the reciprocal axes of the conventional cell."], "structure": {"cell": {"a": 6.134, "c": 14.572}, "sites": [["Ca", "3a", 0, 0, 0], ["Bi", "3a", 0, 0, 0.2179], ["Bi", "3a", 0, 0, 0.7398], ["Te", "3a", 0, 0, 0.5196], ["O", "9b", 0.0459, 0.7728, 0.6001], ["O", "9b", 0.0776, 0.3887, 0.7865]], "relaxed_in": "r²SCAN", "starting_structure": "a calculated one from the Alexandria database"}, "values": {"band_gap_eV": 3.38, "gap_type": "indirect", "valence_top_at": "Γ", "conduction_bottom_at": "near k = (0.69, −0.38, 0.18)", "least_direct_gap_eV": 3.93, "least_direct_gap_at": "near k = (0.54, −0.43, 1)", "band_gap_with_spin_orbit_eV": 2.73, "least_direct_gap_with_spin_orbit_eV": 3.23}, "ground_state": {"method": "r²SCAN", "program": "dft", "energy_above_hull_meV_per_atom": 110, "band_gap_eV": 2.68, "band_gap_with_spin_orbit_eV": 2.07, "magnetic_order": "none"}, "run_times": {"this_property": ["HSE06 single point with band energies, 2 runs (10 atoms): 14 s (3×3×3 k-mesh, bands at 3 k-points) and 26 s (4×4×4 k-mesh, bands at 4 k-points) on 16 vCPUs (AMD EPYC).", "HSE06+SOC single point with band energies (10 atoms, 3×3×3 k-mesh, bands at 3 k-points): 93 s on 16 vCPUs (AMD EPYC).", "Together these used 35 vCPU-minutes."]}}